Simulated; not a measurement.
{"film": "amorphous In–Ga–Zn oxide (In:Ga:Zn = 4:2:3)", "defect": "an oxygen vacancy", "method": "Plane-wave PAW DFT in VASP 6.6.1, with the potentials In_d, Ga_d_GW, Zn, O and H, at 450 eV, in a periodic amorphous cell of about 72 metal atoms, made self-consistent at the one k-point (¼, ¼, ¼). Each run begins with a rough one in PBEsol, which in a charged cell gives a BRMIX warning, as it starts from neutral atoms. Every run is a single point at a structure that r²SCAN relaxed in our DFT code, in a cell that a learned potential had quenched. A defect's structure is a minimum from a search about one site. It needn't be the lowest there, nor its charge the stable one. The cell has one defect for about 100 O, and a uniform background cancels any charge. Its O are matched to the perfect film's by the least movement, which also names any vacant site, and a distance from the defect is from the nearest of that site and its H. r²SCAN and LAK are meta-GGAs, and HSE06 is a screened hybrid. A shift is a core electron's binding energy, as XPS sees it, less its element's mean in the perfect cell. An initial-state shift has no hole, and is that of the depth of r²SCAN's 1s level, for the metals too. A shift with the hole comes from the cost in total energy of taking an electron from one atom's O 1s, In 3d, Ga 2p or Zn 2p shell and out of the cell, while the valence electrons relax, without spin, and the atoms and the other core electrons are held. That cost less the 1s level's depth is set against its mean over eight O, or two atoms of that metal, drawn at random from the perfect cell, and the difference is added to the initial-state shift. A defect's cell is aligned with the perfect one on the levels of the half of the atoms that lie furthest from the defect. The atoms described are any hydroxyl's O, the nearest metal to any H on metal and, where electrons are trapped, the nearby metal or pair of metals whose spheres gain most s electrons in r²SCAN. Beside an H, those must also match the metals that hold the electrons in our DFT code. If that leaves no O or no metal, the most changed one is added, which is that within 4 Å whose 1s level the defect moves most, up or down. In, Ga and Zn count as bonded to O within 2.65, 2.35 and 2.5 Å, and to H within 2.45, 2.2 and 2.25, and H to O within 1.3.", "film's_making": "The film is modelled by 6 cubic, periodic and stoichiometric cells of 168 atoms, with no surface and no hydrogen of their own. A learned potential cooled each from a melt, at 10 K/ps from 1,900 to 700 K, at no pressure. 2 more of this film's cells were dropped for beginning to crystallise. r²SCAN relaxed the cells to zero pressure, though a cube keeps a shear stress of about 1 GPa, and aged them: it put a vacancy (neutral, and +2) or a proton at each O, or a hydride beside each metal atom, relaxed, undid that and relaxed again, and kept any form that was over 0.04 eV lower with no O–O or metal–metal bond. A wider search can still find lower ones. A sputtered or ALD film isn't made so, and its structure may differ.", "known_errors": "An initial-state shift can have the wrong sign beside a defect: in our first 450 or so defects, r²SCAN's hole added 0.4 to 1.0 eV at a hydroxyl, and took 0.3 to 1.0 eV from a metal with trapped electrons, 0.2 ± 0.1 from a hydride's metal and 0.1 ± 0.2 from an O beside a vacancy. Beside a charged defect that was alone, with no free carriers, the shifts would be roughly 0.2 eV higher for each positive charge and lower for each negative one, which can be 100% of them, and that isn't added. The few drawn atoms leave the zero of the shifts with a hole unsure by about 0.04 eV, or 8% of a shift of 0.5 eV. In five defects' cells, a cutoff of 600 eV or four k-points moved r²SCAN's shifts by at most 0.01 eV, or 2% of their mean size. Between gases, such shifts were within about 5% of those of PySCF with all electrons, though each metal had only two or three gases. No larger cell was tried, and no second code has repeated a film.", "lab_check": "Against hydroxyls' measured O 1s shifts in eight crystalline hydroxides and oxyhydroxides, r²SCAN's were 14% (0.16 eV) off on average, mostly too small, which passes our bar of 25%. LAK's and HSE06's were 12% off. In amorphous InGaZnO₄, ZnGa₂O₄ and ZnAl₂O₄, seven separations of O 1s from a metal's line, less the same in that metal's own oxide, were 92% (0.23 eV) off in r²SCAN, which misses that bar, though the sources themselves scatter by 0.1 to 0.3 eV. The shifts of metal–metal bonds in GaSe and InSe had the right sign and were 33% too small, but are too few for a test. No shift at a vacancy or a hydride was checked.", "series": "XPS shifts: oxygen vacancies in amorphous In–Ga–Zn oxide (In:Ga:Zn = 4:2:3)", "cell": {"name": "cell 2, site 113", "atoms_with_no_defect": "In32 Ga16 Zn24 O96", "side_Å": 12.93, "film's_density_g/cm³": 6.04}, "charge": "0", "metals_about_the_vacant_site_in_the_perfect_film": "In3", "atoms_within_4_Å_of_the_defect_or_described_below,_by_their_numbers_in_this_cell,_xyz_in_Å": "the vacant site: 0.00 0.00 0.00; In 14: -0.28 1.57 0.36; In 15: -0.08 -1.03 1.72; In 3: 0.35 -0.78 -2.05; O 94: 1.20 -2.08 -0.51; O 87: 2.03 -0.60 1.85; O 141: -2.29 -0.95 1.52; O 136: -1.49 -1.70 -1.84; O 88: -2.03 1.87 -0.95; Ga 44: 2.69 -1.33 0.32; Zn 57: -2.58 -1.81 -0.19; O 112: 0.36 2.74 -1.60; O 109: 1.74 2.74 0.44; O 120: 3.32 -0.08 -0.84; O 158: 1.89 0.40 -2.87; O 95: -1.07 2.70 1.91; O 159: -1.27 0.57 -3.19; In 16: 2.54 1.95 -1.40; O 153: -0.15 -3.22 1.57; Ga 36: -1.09 2.37 -2.64; O 110: -0.50 -0.77 3.73; Ga 41: 0.76 -3.85 0.01", "about_this_form": ["In r²SCAN this form's highest filled level lies 0.3 to 0.7 eV under the conduction edge. "], "atoms": [{"line": "O 1s of atom 94", "is": "the most changed O within 4 Å", "neighbours_(and_how_many_O_each_metal_has)": "Ga at 1.86 Å (4 O), Ga at 1.90 Å (4 O), In at 2.18 Å (5 O)", "from_the_defect_Å": 2.46, "in_the_perfect_film": "Ga at 1.85 Å (4 O), Ga at 1.85 Å (4 O), In at 2.21 Å (6 O)", "moved_from_there_Å": 0.35, "initial-state_shift_in_r²SCAN_eV": 0.32, "of_which_the_change_from_the_perfect_film_eV": 0.41, "shift_with_the_hole_eV": {"r²SCAN": 0.36, "LAK": 0.36, "HSE06": 0.36}}, {"line": "In 3d of atom 14", "is": "a metal with a share of the trapped electrons", "neighbours": "O at 2.08, 2.20, 2.34 and 2.37 Å; nearest metal In at 2.94 Å", "from_the_defect_Å": 1.63, "in_the_perfect_film": "O at 2.04, 2.05, 2.15, 2.16 and 2.23 Å; nearest metal Ga at 3.11 Å", "moved_from_there_Å": 0.42, "s_electrons_gained_in_r²SCAN": 0.13, "initial-state_shift_in_r²SCAN_eV": 0.22, "of_which_the_change_from_the_perfect_film_eV": 0.54, "shift_with_the_hole_eV": {"r²SCAN": -0.4, "LAK": -0.42, "HSE06": -0.44}}, {"line": "In 3d of atom 15", "is": "a metal with a share of the trapped electrons", "neighbours": "O at 2.07, 2.16, 2.19 and 2.23 Å; nearest metal In at 2.94 Å", "from_the_defect_Å": 2.0, "in_the_perfect_film": "O at 2.07, 2.10, 2.14, 2.18 and 2.23 Å; nearest metal Ga at 3.13 Å", "moved_from_there_Å": 0.12, "s_electrons_gained_in_r²SCAN": 0.05, "initial-state_shift_in_r²SCAN_eV": 0.34, "of_which_the_change_from_the_perfect_film_eV": 0.33, "shift_with_the_hole_eV": {"r²SCAN": -0.16, "LAK": -0.2, "HSE06": -0.18}}], "other_atoms_within_4_Å": {"columns": "the atom (and its neighbours), its distance from the defect in Å, its initial-state shift in r²SCAN, and the change in that from the perfect film, in eV", "rows": ["In 3 (5 O, was 6 O) 2.22 0.54 0.64", "O 87 (In2Ga) 2.82 -0.25 0.12", "O 141 (InGaZn) 2.91 0.01 0.08", "O 136 (InGaZn2) 2.91 -0.06 0.24", "O 88 (In2Ga) 2.92 -0.41 -0.02", "Ga 44 (4 O) 3.02 -0.39 0.14", "Zn 57 (4 O) 3.16 -0.15 0.05", "O 112 (In3Ga) 3.19 0.20 -0.16", "O 109 (In4, was In3) 3.28 -0.33 0.26", "O 120 (In2GaZn) 3.42 0.06 0.17", "O 158 (In3Zn) 3.46 -0.01 0.15", "O 95 (InZn2) 3.48 -0.39 -0.20", "O 159 (InGa2Zn) 3.48 0.75 0.05", "In 16 (6 O) 3.49 -0.05 0.12", "O 153 (InGa2) 3.59 0.19 -0.03", "Ga 36 (5 O) 3.72 -0.03 -0.05", "O 110 (In3) 3.84 -0.32 -0.07", "Ga 41 (4 O) 3.92 0.26 0.15"]}, "initial-state_shifts_in_r²SCAN_of_the_cell's_95_O": {"mean_change_from_the_perfect_film_of_the_13_within_4_Å_eV": 0.08, "greatest_eV": {"here": 0.77, "at_the_same_sites_in_the_perfect_film": 0.83}, "number_over_+0.8_eV": {"here": 0, "at_the_same_sites_in_the_perfect_film": 1}}, "mean_seconds_for_one_hole_on_16_vCPUs,_with_the_last_two_starting_from_r²SCAN's_orbitals": {"the start in PBEsol": 261, "r²SCAN": 440, "LAK": 608, "HSE06": 2908}, "run_times": ["r²SCAN ground state, with core levels and field gradients, in VASP, 2 runs (167 to 168 atoms): 508 to 797 s each on 16 vCPUs (AMD EPYC, Intel Xeon).", "single points with a core hole in r²SCAN, then LAK, then HSE06, in VASP, 3 runs (167 atoms): 3,927 to 4,426 s each on 16 vCPUs (AMD EPYC).", "LAK ground state, with core levels and field gradients, in VASP (167 atoms): 554 s on 16 vCPUs (AMD EPYC).", "HSE06 ground state, with core levels and field gradients, in VASP (167 atoms): 1,922 s on 16 vCPUs (AMD EPYC)."]}